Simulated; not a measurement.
{"subject": "Segregation of S in place of Ni to the coincidence interface of Si-terminated NiSi2(111) with Ta-terminated WC-type TaN(0001)", "series": ["Guests in place of Ni at the coincidence interface of Si-terminated NiSi2(111) with Ta-terminated WC-type TaN(0001), in which the guest changes", "S in place of Ni at the interfaces of NiSi2 (fluorite), in which the other material or the faces that meet changes"], "method": "Plane-wave PAW r²SCAN, at a cutoff of 510 eV, with no spin–orbit coupling, zero-point energy or entropy. The periodic cell has 189 sites and one guest for every 0.88 nm² of the interface, 10.1 Å from its images. Its size is fixed, and its second interface, whose atoms are held, is 16.1 Å away across the NiSi2. The learned potential PET-MAD proposed forms at the interface from 30 starts. r²SCAN relaxed 3 of those forms, mostly the likeliest to be lowest. The perfect crystal, in a cell of 96 sites, was searched likewise. Throughout, the perfect crystal included, the guest replaces one Ni atom. It may prefer another sort of site, which isn't compared here. A guest beside a vacancy wasn't tried, and a large one may lie lower there. Nor was it tried on the sites of the TaN or inside that, where it may lie lower. Relaxations ran to 0.015 eV/Å, looser than the program's default, on 4 k-points with a Gaussian smearing of 0.25 eV. Each energy is a single point on 24 k-points, at a smearing of 0.15 eV, with a search for lower electronic states, extrapolated to no smearing. In those the program solves a few k-points and interpolates to the rest, which isn't its default, and the search's trials take a coarser mesh. The other cells' meshes are about as dense. The other methods are such single points on r²SCAN's lowest structures, scaled to their own volume of NiSi2: PBEsol (480 eV, lengths × 1.0007) and RPBE (480 eV, lengths × 1.0174). Neighbours are an element's atoms up to 1.25 times as far as its nearest. A segregation energy is a form's energy less that of the guest's lowest form in the perfect crystal, so a negative one means that the interface binds it. Whether the guest would dissolve or precipitate isn't tested.", "known_errors": "In our tests on 6 cases at interfaces, twice the area moved the lowest segregation energy by 0.04 eV on average (8% of the mean size, and at most 0.11 eV), and the change in the work of separation by 0.07 eV on average (8% of the mean size, and at most 0.18 eV). Harder searches on other potentials found a form over 0.05 eV lower, in the bulk or at the interface, in none of 20 random cases, and on the faces in 4 of 20. None of those tests had a compound wire or SiO2. ", "lab_check": "Too few measurements could be compared to pass or fail our segregation energies at interfaces. Against the only one, a loosely measured enthalpy at Al's interface with Al₂O₃, r²SCAN bound the guest too weakly, by 57% of the measured size.", "clean_interface": {"method": "r²SCAN", "surface_cells_of_wire_and_partner": [7, 12], "angle_between_their_shortest_lattice_vectors_deg": 10.9, "wire_strain_percent": 0, "partner_principal_strains_percent": [-1.0, -1.0], "wire_thickness_A": 16.1, "partner_thickness_A": 10.9, "wire_atoms_in_a_full_layer": 21, "wire_atoms_added_at_the_interface": 0, "wires_outer_layers": [{"atoms": 21, "spacing_from_the_partners_first_layer_A": 2.84}], "pairs_across_the_interface": {"Ni-N": {"shortest_A": 4.12}, "Ni-Ta": {"shortest_A": 3.01, "within_3.53_A": {"pairs_per_nm2": 13.7, "mean_A": 3.1}}, "Si-N": {"shortest_A": 3.57}, "Si-Ta": {"shortest_A": 2.47, "within_3.37_A": {"pairs_per_nm2": 30.7, "mean_A": 2.84}}}, "a_layer_of_the_wire": "It has 3 planes, over which its values are means. The outermost plane is 2.12 Å from the partner's first layer.", "work_of_separation_J_m2": 3.55, "work_of_adhesion_against_a_perfect_face_J_m2": 3.55, "work_of_parting_one_layer_within_the_wire_J_m2": 2.13, "found_by": "learned potentials' searches over translations and the number of the wire's formula units, with the lowest forms relaxed in r²SCAN. The orientation and termination were chosen, and the interface was kept sharp."}, "in_the_perfect_crystal": [{"form": "in place of Ni", "r²SCAN": {"site_without_the_guest": {"neighbours": "8 Si at a mean 2.33 Å", "Voronoi_volume_A3": 11.0}, "guest_off_that_site_A": 0.98, "guest_to_neighbours_A": {"Si": [2.23, 2.23, 2.23, 2.23]}, "guest_Voronoi_volume_A3": 14.2, "largest_move_of_the_host_A": 0.33, "guest_Bader_charge_e": -1.75}}], "at_the_interface": [{"form": "in place of Ni, 0.6 Å from the plane (the roomiest site)", "such_places_per_nm2": 3.41, "r²SCAN": {"site_without_the_guest": {"neighbours": "7 Si at a mean 2.39 Å and 3 Ta at a mean 3.32 Å", "Voronoi_volume_A3": 13.1}, "guest_off_that_site_A": 1.45, "guest_to_neighbours_A": {"Ta": [2.38, 2.38, 2.41], "Si": [2.4, 2.52, 2.71], "N": [3.13], "Ni": [3.13, 3.25]}, "guest_Voronoi_volume_A3": 15.1, "largest_move_of_the_host_A": 0.62, "guest_Bader_charge_e": -1.2, "segregation_energy_eV": -2.43}}, {"form": "in place of Ni, 0.6 Å from the plane", "such_places_per_nm2": 1.14, "r²SCAN": {"site_without_the_guest": {"neighbours": "7 Si at a mean 2.37 Å and 3 Ta at a mean 3.11 Å", "Voronoi_volume_A3": 12.4}, "guest_off_that_site_A": 0.96, "guest_to_neighbours_A": {"Ta": [2.46, 2.46, 2.46], "Si": [2.5, 2.5, 2.5, 3.06, 3.06, 3.06], "N": [3.2]}, "guest_Voronoi_volume_A3": 14.7, "largest_move_of_the_host_A": 0.23, "guest_Bader_charge_e": -1.28, "segregation_energy_eV": -1.65}}, {"form": "off its site, 0.7 Å from the plane, with one Ni site (the tightest) left empty 1.8 Å away", "such_places_per_nm2": 3.41, "r²SCAN": {"site_without_the_guest": {"neighbours": "7 Si at a mean 2.28 Å", "Voronoi_volume_A3": 11.1}, "guest_off_that_site_A": 1.75, "guest_to_neighbours_A": {"Si": [2.26, 2.64, 2.8, 2.81], "Ta": [2.37, 2.48, 2.5]}, "guest_Voronoi_volume_A3": 14.8, "largest_move_of_the_host_A": 1.27, "guest_Bader_charge_e": -1.33, "segregation_energy_eV": -1.54}}], "lowest_form": {"segregation_energy_eV": {"r²SCAN": -2.43, "PBEsol": -2.35, "RPBE": -2.23}, "agreement": "The methods agree on the sign. In r²SCAN, PBEsol and RPBE the interface binds the guest. They span 0.20 eV, or 8% of the largest."}, "cohesion": {"method": "The cell is parted between its two materials by 13 Å of vacuum, with a dipole correction, and relaxed. The change in the work of separation is the guest's energy on the faces less that in its lowest form at the interface (Rice and Wang's measure), so a positive one strengthens it and a negative one embrittles it. This is ideal brittle parting, with no plasticity, and it matters only as far as the guest gathers there. r²SCAN relaxed 2 of the potential's forms on the faces. The two materials stay joined at the cell's second interface.", "lab_check": "This sort missed its lab check, of the sign of a guest's effect on adhesion. With the guest in the lowest form that counted on either face, r²SCAN (in some cases r²SCAN+rVV10) had the right sign in 12 of 13 cases where it lowers a measured adhesion, and in 6 of 11 where it raises one (3 of 11 before we found values on oxides' faces unsound, and stopped counting them). With the guest kept on the wire's face those were 9 of 13 and 9 of 11. Most of the measurements are loose, and a bare face can be far more reactive than a real one.", "doubts": ["Some of these results are doubtful; see the notes after them."], "with_the_guest_on_the_face_of_the_wire": {"form": "1.2 Å beyond the outermost plane of the face of NiSi2, with one Ni site left empty 1.9 Å away", "r²SCAN": {"site_without_the_guest": {"neighbours": "7 Si at a mean 2.31 Å"}, "guest_off_that_site_A": 1.9, "guest_to_neighbours_A": {"Si": [2.35, 2.35, 2.36]}, "largest_move_of_the_host_A": 0.22, "guest_Bader_charge_e": -1.13, "change_in_work_function_eV": 0.04, "segregation_energy_eV": -3.72}, "change_in_work_of_separation_eV_per_guest": {"r²SCAN": -1.29, "PBEsol": -0.95, "RPBE": -1.05}, "at_this_coverage": {"r²SCAN": {"J_m2": -0.24, "percent_of_the_clean_work": -6.6}}, "agreement": "The methods agree on the sign. In r²SCAN, PBEsol and RPBE it lowers the work of this parting, which isn't the easiest. They span 0.34 eV, or 26% of the largest."}, "with_the_guest_on_the_face_of_the_other_material": {"form": "1.8 Å beyond the outermost plane of the face of TaN, with one Ni site left empty on the other face", "r²SCAN": {"site_without_the_guest": {"neighbours": "7 Si at a mean 2.31 Å"}, "guest_to_neighbours_A": {"Ta": [2.46, 2.46, 2.47], "N": [3.2]}, "largest_move_of_the_host_A": 0.14, "guest_Bader_charge_e": -1.04, "change_in_work_function_eV": -0.01, "segregation_energy_eV": -6.12}, "change_in_work_of_separation_eV_per_guest": {"r²SCAN": -3.69, "PBEsol": -3.14, "RPBE": -3.29}, "at_this_coverage": {"r²SCAN": {"J_m2": -0.67, "percent_of_the_clean_work": -18.9}}, "agreement": "The methods agree on the sign. In r²SCAN, PBEsol and RPBE it lowers the work of separation of the interface. They span 0.55 eV, or 15% of the largest."}, "notes_on_the_results": {"doubts": ["In r²SCAN, on the faces, the cell without the guest is magnetic, which may be an artefact.", "The clean NiSi2 parts more easily within itself, so this isn't where the joint would break, and its own atoms may also gain by staying on the other face."]}}, "structure": {"about": "The lowest form at the interface, relaxed in r²SCAN, in Å, from the guest outwards. The interface is normal to z.", "cell": [[9.52, 3.298, 0.0], [-7.616, 6.596, 0.0], [0.0, 0.0, 26.968]], "atoms": "S 0.00 0.00 0.00; Ta 1.55 0.54 1.72; Ta -1.29 1.12 1.67; Si -0.07 -1.07 -2.15; Ta -0.37 -1.72 1.66; Si -2.49 0.12 -0.41; Si 2.65 -0.44 -0.30; Si 1.97 2.26 -0.47; N -0.03 -0.05 3.13; Ni -2.02 -2.09 -1.16; Si 0.05 -3.13 -0.54; Ni 1.91 -2.14 -1.53; Si -0.38 3.30 -0.60; Si -1.89 2.16 -2.19; Si -0.05 1.05 -3.53; Ta 2.51 -2.28 1.56; Ta 0.67 3.29 1.68; Ta -3.21 -1.24 1.65; Ni 3.85 1.16 -1.28; N -2.86 0.49 3.06; N -0.96 2.73 3.09; N 2.82 -0.62 3.11; N 1.90 2.16 3.15; N 0.93 -2.81 3.07; N -1.93 -2.26 3.12; Ni -3.92 1.27 -1.60; Si -3.90 -1.03 -2.15; Si 3.80 -1.06 -2.32; Si -1.99 -2.19 -3.56; Ta -4.12 1.55 1.49; Ni -0.11 -1.18 -4.51; Ta -2.20 3.85 1.50; Ta 4.41 -0.05 1.68; Ta 3.52 2.65 1.72; Si 1.84 -2.19 -3.78; Ta -1.29 1.06 4.53; Ta 1.57 0.49 4.55; Ta -0.34 -1.71 4.54; Si 3.75 -3.24 -0.61; Ni 1.79 2.17 -4.46; Si 3.69 1.16 -3.59; Ni -1.95 2.17 -4.53; Si 1.79 0.00 -5.24; Si -3.91 1.12 -3.82; Si -1.95 -0.01 -5.24; Ta 0.62 3.26 4.53; Ta 2.52 -2.26 4.51; Ta -3.18 -1.15 4.55; Si 5.66 -0.09 -0.55; Si -5.65 0.45 -0.51; N -3.82 3.25 3.00; N 0.95 4.92 3.11; N 4.76 1.59 3.15; N -0.03 -0.05 5.97; Ni 3.73 -1.06 -4.56; Ni -3.86 -1.11 -4.47; Si -0.05 3.31 -5.22; Ni 5.59 -2.19 -1.56; Si -0.10 -3.35 -5.25; Ta -2.24 3.80 4.50; Ta -4.13 1.60 4.50; Ta 3.49 2.70 4.55; Ta 4.43 -0.06 4.54; N -5.69 1.04 3.08; N 5.71 -1.14 3.07; N 1.89 2.15 5.96; N -0.98 2.71 5.96; N 2.84 -0.62 5.97; N -2.88 0.50 5.98; N 0.94 -2.79 5.98; Si -5.87 2.28 -2.21; N -1.92 -2.25 6.00; Si -0.08 -1.14 -6.80; Si 5.63 -2.23 -3.79; Si 3.72 -3.31 -5.22; Si 1.83 2.18 -6.77; Si -1.94 2.19 -6.81; Ta -6.99 2.11 1.63; Ta 7.32 -0.58 1.61; Ta 1.56 0.49 7.39; Ta -1.30 1.05 7.42; Ta -0.34 -1.70 7.45; Si 5.64 0.01 -5.24; Ni -5.85 2.17 -4.51; N 0.94 4.91 5.97; N -3.82 3.25 5.96; Ni 1.80 -0.02 -7.59; N 4.76 1.59 5.98; Si -5.82 -0.04 -5.20; Ni -1.96 0.01 -7.58; Si 3.72 -1.09 -6.83; Si 7.54 -1.02 -2.05; Si -3.85 -1.12 -6.78; Ni -7.76 1.25 -1.15; Ta 0.61 3.26 7.39; Ta 2.52 -2.25 7.43; Ta -3.19 -1.15 7.45; Ni -0.04 3.32 -7.58; Ni -0.05 -3.35 -7.59; N -5.72 1.06 5.96; N 5.70 -1.16 5.98; Si -0.06 1.12 -8.37; Si -7.74 1.03 -3.52; Ta -6.99 2.15 4.53; Ta 7.28 -0.60 4.54; Ta 3.48 2.70 7.39; Ta -2.24 3.80 7.43; Ta 4.43 -0.06 7.42; Ta -4.14 1.60 7.43; Si -1.97 -2.22 -8.25; Ni 7.53 -1.07 -4.42; Si 1.85 -2.23 -8.33; N -0.05 -0.03 8.84; Ni -3.88 3.27 -7.51; N 1.88 2.15 8.73; Si -5.80 2.15 -6.80; Si 3.72 1.06 -8.36; Si -3.88 1.09 -8.32; N 2.82 -0.61 8.82; N -0.98 2.72 8.82; N 0.93 -2.77 8.88; N -2.89 0.49 8.88; N -1.93 -2.24 8.94; Ni 5.63 -0.03 -7.57; Ni -5.76 -0.06 -7.55; Si -1.94 0.00 -9.89; Si 1.84 -0.03 -9.91; N 4.74 1.57 8.84; N 0.96 4.92 8.84; Si 7.55 -1.10 -6.76; N -3.83 3.25 8.91; Si 5.64 -2.23 -8.32; Ta 1.54 0.57 10.20; Ta -6.99 2.16 7.42; Si -0.03 3.29 -9.90; Ta 7.28 -0.59 7.45; Ta -1.35 1.08 10.29; Si -0.02 -3.36 -9.89; Ta -0.34 -1.61 10.42; N -5.71 1.05 8.82; N 5.71 -1.15 8.88; Ta 0.68 3.24 10.20; Ni -0.04 1.12 -10.71; Ni -1.95 -2.23 -10.49; Ta 2.53 -2.19 10.38; Ta -3.27 -1.19 10.42; Ni 1.90 -2.25 -10.64; Si -3.85 3.26 -9.84; Ta 3.43 2.65 10.20; Ta 4.42 -0.11 10.29; Ta -2.20 3.76 10.38; Ta -4.20 1.58 10.38; Si -0.05 -1.15 -11.31; Ni -3.86 1.10 -10.64; Si 5.64 -0.04 -9.88; Ni 3.72 1.05 -10.71; Si -7.64 1.05 -8.37; Si -5.75 -0.05 -9.89; Si -1.95 2.17 -11.50; Si 1.87 2.16 -11.65; Si -3.83 -1.14 -11.31; Si 3.77 -1.14 -11.50; Ni 5.64 -2.26 -10.64; Si -1.87 -0.22 12.46; Ta -6.95 2.19 10.29; Si 1.83 -0.25 12.49; Ta 7.36 -0.64 10.42; Si -0.20 -3.30 12.46; Si -0.17 3.39 12.49; Si -5.75 2.16 -11.50; Si -1.93 -2.24 -12.79; Si -0.01 1.07 -13.09; Ni 1.88 2.15 12.83; Ni -7.62 1.03 -10.72; Si 1.90 -2.27 -12.97; Si -3.83 3.25 12.45; Ni -1.96 2.13 13.12; Ni -0.03 -1.21 13.44; Si -3.82 1.08 -12.97; Si 7.57 -1.12 -11.31; Si -5.54 0.01 12.49; Si 3.77 1.05 -13.09; Ni 3.82 -1.17 13.12; Si 5.81 0.09 12.46; Ni -3.77 -1.12 13.44; Si 5.66 -2.25 -12.97; Ni -5.73 2.19 13.12; Si -7.62 1.04 -13.09; Ni 7.54 -1.10 13.44"}, "run_times": ["relaxations with the learned potential PET-MAD, which propose the guest's sites, 3 runs (96 to 189 atoms): 116 to 488 s each on 16 vCPUs (AMD EPYC, Intel Xeon).", "r²SCAN relaxation, 12 runs (96 to 189 atoms): 94 to 3,652 s each on 8 vCPUs (AMD EPYC, AMD EPYC 9755, Intel Xeon).", "r²SCAN single point, with a search for lower electronic states, in the DFT code, 2 runs (96 atoms): 442 to 858 s each on 8 vCPUs (AMD EPYC, Intel Xeon).", "PBEsol stresses of the perfect crystal, for its lattice, in the DFT code (3 atoms): 6 s on 16 vCPUs (AMD EPYC).", "PBEsol single point, with a search for lower electronic states, in the DFT code, 2 runs (96 atoms): 231 to 354 s each on 8 vCPUs (AMD EPYC, Intel Xeon).", "RPBE stresses of the perfect crystal, for its lattice, in the DFT code (3 atoms): 6 s on 16 vCPUs (AMD EPYC).", "RPBE single point, with a search for lower electronic states, in the DFT code, 2 runs (96 atoms): 277 to 328 s each on 8 vCPUs (AMD EPYC).", "r²SCAN single point, with a search for lower electronic states, in the DFT code (189 atoms): 1,653 s on 16 vCPUs (AMD EPYC).", "r²SCAN single point, with a search for lower electronic states, in the DFT code, 5 runs (189 atoms): 70 to 317 s each on one H100.", "PBEsol single point, with a search for lower electronic states, in the DFT code, 3 runs (189 atoms): 31 to 53 s each on one H100.", "PBEsol single point, with a search for lower electronic states, in the DFT code (189 atoms): 946 s on 16 vCPUs (AMD EPYC).", "RPBE single point, with a search for lower electronic states, in the DFT code, 3 runs (189 atoms): 34 to 57 s each on one H100.", "RPBE single point, with a search for lower electronic states, in the DFT code (189 atoms): 901 s on 16 vCPUs (AMD EPYC).", "r²SCAN relaxation (189 atoms): 541 s on 16 vCPUs (AMD EPYC).", "r²SCAN relaxation, 3 runs (189 atoms): 19 to 22 s each on one H100.", "r²SCAN single point, with a search for lower electronic states, in the DFT code (189 atoms): 302 s on one H200.", "PBEsol single point, with a search for lower electronic states, in the DFT code (189 atoms): 49 s on one H200.", "RPBE single point, with a search for lower electronic states, in the DFT code (189 atoms): 52 s on one H200."]}